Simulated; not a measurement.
{"formula": "ZrFe2", "space_group": "P6_3/mmc", "property": "relaxed structure and formation energy", "method": {"name": "r²SCAN", "program": "dft", "known_error": "On magnetic metals in our tests, it missed measured formation enthalpies by 0.08 eV per atom and volumes by 2% on average. Its competing phases and elements may have used any of our builds. Put on one zero, their energies agreed within 0.13 meV per atom in nine of ten, but about one magnetic run in fifty ended in another state."}, "notes": ["A learned potential took the relaxation's first steps, and DFT finished it. No distortion of lower symmetry was looked for, except any that an order of spins or orbitals brings, so the crystal may be unstable against one.", "The hull is built from a list of measured and predicted phases of these elements, in the same method. Most of those were relaxed by a learned potential and then loosely by DFT, which in a few left the potential's cell as it was.", "In our tests the cohesive energies of 22 transition metals missed by 0.4 eV per atom on average, and a compound carries its elements' errors in proportion.", "The states at the Fermi level are averaged over about 0.1 eV.", "A label such as Fe1 counts that element's sites, in the structure's order.", "A crystal with this formula and space group has been made, but this one began from another, predicted structure, and needn't have the same arrangement of atoms.", "The formation energy is relative to ω-Zr (lower in r²SCAN than its usual form) and ferromagnetic bcc Fe.", "r²SCAN puts the magnetic metals Cr, Fe and Co too low in energy beside many of their compounds, so one that has been made can seem unstable, most of all where that element is among its competing phases. In our tests, the formation energies of CoSb, Co₂P, Zr₂Co, HfCo₂, FeGe, FeSi and Cr₃Si lay about 0.1 to 0.2 eV per atom above measured ones, but those of Pt's alloys with Cr or Fe (CrPt₃, FePt, FePt₃ and Fe₃Pt) lay about as far below.", "r²SCAN can give a metal moments that are too large, or that the real one lacks, and can choose the wrong order."], "structure": {"cell": {"a": 5.036, "c": 8.194}, "sites": [["Zr", "4f", "1/3", "2/3", 0.061], ["Fe", "2a", 0, 0, 0], ["Fe", "6h", 0.8329, 0.6658, 0.25]], "relaxed_in": "r²SCAN", "before_relaxation": {"source": "a calculated one from the Alexandria database", "space_group": "P6_3/mmc", "cell": {"a": 4.987, "c": 8.123}, "sites": [["Zr", "4f", "1/3", "2/3", 0.0618], ["Fe", "2a", 0, 0, 0], ["Fe", "6h", 0.8324, 0.6648, 0.25]]}}, "values": {"formation_energy_eV_per_atom": -0.197, "energy_above_hull_meV_per_atom": 0, "cohesive_energy_eV_per_atom": 5.2, "band_gap_eV": 0.0, "states_at_fermi_level_per_eV_per_atom": 0.57, "unenhanced_sommerfeld_coefficient_mJ_per_K2_per_mol_of_atoms": 1.33, "density_g_per_cm3": 7.49, "volume_Å3_per_atom": 15.0, "magnetic_order": "ferrimagnetic", "kind_of_order_is_decided_in_this_method": true, "net_moment_μB_per_formula_unit": 3.65, "dimensions_of_bonding": 3, "is_polar": false, "nearest_neighbours_Å": {"Fe–Fe": 2.51, "Zr–Fe": 2.93}, "neighbours": {"Zr": "12 Fe (3 at 2.93, 3 at 2.95 and 6 at 2.96 Å) and 4 Zr (3 at 3.07 and 1 at 3.10 Å)", "Fe1": "6 Fe at 2.51 Å and 6 Zr at 2.95 Å [icosahedron]", "Fe2": "6 Fe (4 at 2.51 and 2 at 2.52 Å) and 6 Zr (2 at 2.93 and 4 at 2.96 Å) [icosahedron]"}, "lowest_mixture_of_other_formulas": [{"formula": "ZrFe3", "space_group": "P6_3/mmc", "share_of_atoms": 0.606, "formation_energy_eV_per_atom": -0.133, "structure_is_from": "Alexandria"}, {"formula": "Zr6Fe7", "space_group": "R-3m", "share_of_atoms": 0.394, "formation_energy_eV_per_atom": -0.098, "structure_is_from": "Alexandria"}], "energy_above_that_mixture_meV_per_atom": -78}, "measured": ["Measured on ZrFe2 (C15 Laves, Fd-3m): density 7614 kg/m³ (polycrystal, theoretical density from lattice constant, XRD).", "Measured on Fe2Zr (Fd-3m): density 7.69 g/cm³.", "Measured on ZrFe2 (C15 Laves, Fd-3m): density 7614 kg/m³, or 7.614 g/cm³ (polycrystal, X-ray density).", "Measured on ZrFe2 (Fd-3m): formation enthalpy -75 kJ/mol, or -0.26 eV/atom.", "Measured on ZrFe2 (Fd-3m): formation enthalpy -75 kJ/mol.", "Measured on ZrFe2 (MgCu2 type, Fd-3m): saturation moment per atom 1.03 μB.", "Measured on ZrFe2 (Fd-3m): saturation moment per atom 1.153 μB (single crystal, 4.2 K, saturation magnetization).", "Measured on Fe2Zr (cubic Laves, Fd-3m): saturation moment per atom 1.04 μB (polycrystal, 4.2 K, saturation magnetization).", "Measured on ZrFe2 (Fd-3m): volume 14.83 Å³/atom (diffraction)."], "notes_on_the_results": {"notes": ["Another structure of this formula, a measured one (COD 1523305) in space group Fd-3m, lies 3 meV per atom below the crystal, which counts as a tie, and has nearly the same volume.", "The relaxed crystal is itself among the listed phases."]}, "run_times": {"relaxation_and_ground_state": ["The learned potential PET-OMat, first guess at the structure, which DFT may not use (12 atoms): 9 s on 4 vCPUs (Intel Xeon).", "r²SCAN single point, 2 runs (12 atoms, spin-polarised): 24 s (245 k-points, light settings) and 32 s (75 k-points) on 4 vCPUs.", "r²SCAN relaxation, 3 runs (spin-polarised): from 11 s (12 atoms, 320 k-points, 6 steps) to 38 s (24 atoms, 120 k-points, 6 steps) on 16 vCPUs (AMD EPYC), summing to 77 s.", "r²SCAN single point, 6 runs (12 atoms, light settings): from 6 s (245 k-points) to 40 s (245 k-points, spin-polarised) on 4 vCPUs, summing to 2.0 min.", "r²SCAN single point, 8 runs (spin-polarised): from 7 s (12 atoms, 600 k-points) to 33 s (24 atoms, 120 k-points, light settings) on 16 vCPUs, summing to 2.5 min.", "r²SCAN single point with band energies (12 atoms, 600 k-points, bands at 125 k-points, spin-polarised): 20 s on 16 vCPUs (AMD EPYC).", "Together these used 78 vCPU-minutes."]}}